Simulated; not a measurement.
{"reaction": "Fe(Me-amd)3 → Fe(Me-amd)2 + Me-amd", "what": "Loss of Me-amd from tris(N,N'-dimethylacetamidinato)iron as a radical, in the gas", "ligands": {"Me-amd": "N,N'-dimethylacetamidinato"}, "about": "Each species is calculated as one uncharged molecule in vacuum, in its lowest form found, whatever its form in a real solid, liquid or vapour. Molecules are chosen to fill series, and some have never been made.", "series": ["Loss of Me-amd from M(Me-amd)3 as a radical, in the gas", "Loss of X from FeX3 as a radical, in the gas"], "method": {"program": "The DFT code, in Gaussian basis sets, with all electrons and scalar relativity (X2C).", "structures": "Shapes, conformers and spins were searched with the learned potential OrbMol-v2. The lowest few of each spin were then relaxed in PBE0-D3(BJ), which also gave the harmonic vibrations. That used x2c-TZVPPall on C and H, and the energies' basis on other atoms.", "energies": "Single points on those structures, each with a search for lower electronic states, in x2c-TZVPPall (quadruple zeta from K on) with added diffuse functions, and with no counterpoise correction. Open shells are unrestricted, and so is a singlet where that lowers it. Each species has the spin that is lowest in ωB97M-V, which is the main method. ωB97M(2) is a double hybrid. Its second-order term can fail badly for a partly filled d shell, above all in the first row.", "thermal_terms": "An ideal gas at 1 bar, of rigid rotors with PBE0-D3(BJ)'s unscaled harmonic vibrations. The entropy of modes under about 100 cm⁻¹ is damped by Grimme's formula. Only one conformer counts, so entropies and free energies of floppy molecules are rough. All the methods share these terms, and the spin–orbit shift.", "charges_and_bond_orders": "Intrinsic charges and spin populations come from the DFT code's own form of intrinsic atomic orbitals, and bond orders are Wiberg–Mayer indices in similar orbitals.", "spin_orbit_coupling": "Only degenerate radicals' first-order lowering is counted, from their PBE0 orbitals, or for a free atom from the DFT code's built-in PBE atom."}, "check_against_measurements": "This reaction counts as unchecked, as the check had too few cases like it. On 30 measured transition metals' bond enthalpies (nearly all to F, Cl or methyl, and none of them to Zr or Hf), ωB97M-V is off by a mean of 18 kJ/mol (4.8%), and passes the marks that were set beforehand.", "check_of_the_search": "Of 139 random reactions that were searched again, with 2.5 times the effort and other random starts, 0 of 263 species and 2 of 32 saddles came out over 4 kJ/mol lower. The largest fall in a barrier was 41 kJ/mol (13%). The reaction enthalpies moved by a mean of 0.1 kJ/mol (0.04%). That leaves out 1 whose repeat hadn't ended.", "doubts": ["Some of these results are doubtful; see the notes after them."], "products_less_reactants": {"enthalpy_at_298_K_kJ_per_mol": {"ωB97M-V": 171.7, "PBE0-D3(BJ)": 176.7, "r²SCAN-D4": 209.7, "ωB97M(2)": 180.5}, "agreement": "The 4 values agree on its sign. They span 38 kJ/mol, or 22% of ωB97M-V's.", "its_parts_kJ_per_mol": {"ωB97M-V electronic energy": 180.9, "spin–orbit shift": 0.0, "PBE0-D3(BJ) zero-point energy": -6.8, "heating to 298 K": -2.4}, "PBE0-D3(BJ)_entropy_at_298_K_J_per_mol_K": 183, "ωB97M-V_Gibbs_energy_at_1_bar_kJ_per_mol": {"298 K": 117, "500 K": 76, "700 K": 35}, "D3(BJ)_dispersion's_part_of_PBE0's_value_kJ_per_mol": 24.5}, "the_broken_bond_in_PBE0-D3(BJ)": {"ligand": "Me-amd", "binds": "by 2 of its 2 possible donor atoms", "distances_Å": {"Fe–N": [2.086, 2.092]}, "sum_of_those_bonds'_orders": 0.67, "ligand's_intrinsic_charge_e": -0.57, "ligand's_Bader_charge_e": -0.6, "electronic_energy_to_part_the_unrelaxed_fragments_kJ_per_mol": 283, "their_relaxation_afterwards_kJ_per_mol": {"the rest": -69, "the ligand": -28}}, "ceilings_on_the_rate": {"method": "A rough ceiling, as no path was searched: the equilibrium constant, times the rate at which the two products would rejoin if every collision of hard spheres 5 Å across did so, and at most kT/h. A barrier to rejoining, a change of spin or the need to line up makes the real rate lower, perhaps by powers of ten. It's the forward rate alone, in the high-pressure limit, so a small molecule at a reactor's pressure can be far slower, and a surface far faster. The rates aren't checked against measurements, and an error of 10 kJ/mol changes one 8-fold at 300 °C. The methods share their entropies, whose error can be tenfold too, and isn't in the spread.", "200 °C": {"log10_of_the_rate_per_s": {"ωB97M-V": 0.7, "PBE0-D3(BJ)": 0.1, "r²SCAN-D4": -3.5, "ωB97M(2)": -0.3}, "spread_across_methods_in_powers_of_ten": 4.2, "in_ωB97M-V": {"set_by": "the products' parting", "ΔH_kJ_per_mol": 170, "log10_of_the_prefactor_of_exp(−ΔH/RT)_per_s": 19.4}}, "300 °C": {"log10_of_the_rate_per_s": {"ωB97M-V": 4.1, "PBE0-D3(BJ)": 3.6, "r²SCAN-D4": 0.6, "ωB97M(2)": 3.3}, "spread_across_methods_in_powers_of_ten": 3.5, "in_ωB97M-V": {"set_by": "the products' parting", "ΔH_kJ_per_mol": 168, "log10_of_the_prefactor_of_exp(−ΔH/RT)_per_s": 19.4}}, "400 °C": {"log10_of_the_rate_per_s": {"ωB97M-V": 6.5, "PBE0-D3(BJ)": 6.1, "r²SCAN-D4": 3.5, "ωB97M(2)": 5.8}, "spread_across_methods_in_powers_of_ten": 2.9, "in_ωB97M-V": {"set_by": "the products' parting", "ΔH_kJ_per_mol": 167, "log10_of_the_prefactor_of_exp(−ΔH/RT)_per_s": 19.4}}}, "species": [{"species": "Fe(Me-amd)3", "name": "tris(N,N'-dimethylacetamidinato)iron", "formula": "C12H27FeN6", "spin": "sextet", "⟨S²⟩_in_ωB97M-V": 8.757, "spins_tried": ["doublet", "quartet", "sextet"], "electronic_energies_of_other_low_spins_over_this_one_kJ_per_mol": {"doublet": {"ωB97M-V": 0.7, "PBE0-D3(BJ)": 21.4, "r²SCAN-D4": -9.9, "ωB97M(2)": -67.1}, "quartet": {"ωB97M-V": 37.0, "PBE0-D3(BJ)": 47.0, "r²SCAN-D4": 35.9, "ωB97M(2)": 12.0}}, "starts_relaxed": {"by the learned potential": 102, "by DFT, until clearly higher": 3}, "in_PBE0-D3(BJ)": {"bonds_to_the_centre": [{"ligand": "Me-amd", "count": 3, "binds": "by 2 of its 2 possible donor atoms", "distances_Å": {"Fe–N": [2.086, 2.092]}, "sum_of_those_bonds'_orders": 0.67, "ligand's_intrinsic_charge_e": -0.57}], "angles_degrees": {"N–Fe–N": [63, 100, 102, 154]}, "centre's_charge_e": {"intrinsic": 1.72, "Bader": 1.81}, "centre's_intrinsic_spin_population": 4.2, "dipole_moment_D": 0.04, "highest_filled_level_eV": -5.18, "orbital_gap_eV": 3.88, "zero_point_energy_kJ_per_mol": 1026.5, "entropy_at_298_K_J_per_mol_K": 764, "strongest_harmonic_infrared_bands_[cm⁻¹,km/mol]": [[1261, 378], [1567, 259], [1594, 219], [1607, 849], [2976, 808]], "atoms_Å": "Fe 0.000 0.000 0.000; C 1.980 -2.101 -1.705; N 0.921 -1.680 -0.841; C 0.065 -2.502 -0.265; C 0.083 -3.991 -0.397; N -0.831 -1.857 0.462; C -1.850 -2.523 1.211; H 1.625 -2.662 -2.580; H 2.730 -2.722 -1.196; H 2.495 -1.217 -2.081; H 0.192 -4.452 0.587; H 0.893 -4.336 -1.036; H -0.866 -4.343 -0.810; H -1.447 -3.217 1.961; H -2.545 -3.095 0.579; H -2.439 -1.778 1.747; C -1.906 1.870 2.023; N -0.760 1.138 1.579; C 0.360 1.027 2.269; C 0.596 1.617 3.622; N 1.271 0.319 1.626; C 2.559 0.029 2.172; H -2.662 1.841 1.238; H -1.690 2.928 2.223; H -2.363 1.449 2.929; H -0.261 2.184 3.977; H 0.814 0.824 4.342; H 1.468 2.274 3.598; H 3.165 0.929 2.347; H 3.108 -0.599 1.470; H 2.508 -0.518 3.124; C 1.825 2.333 -1.571; N 0.712 1.477 -1.300; C -0.402 1.465 -2.007; C -0.664 2.312 -3.211; N -1.282 0.601 -1.531; C -2.555 0.374 -2.140; H 2.584 2.170 -0.805; H 2.297 2.131 -2.543; H 1.565 3.399 -1.544; H -1.564 2.912 -3.059; H -0.847 1.677 -4.081; H 0.168 2.976 -3.432; H -3.198 1.265 -2.139; H -2.477 0.031 -3.181; H -3.079 -0.404 -1.584"}}, {"species": "Fe(Me-amd)2", "name": "bis(N,N'-dimethylacetamidinato)iron", "formula": "C8H18FeN4", "spin": "quintet", "⟨S²⟩_in_ωB97M-V": 6.017, "spins_tried": ["singlet", "triplet", "quintet"], "electronic_energies_of_other_low_spins_over_this_one_kJ_per_mol": {"triplet": {"ωB97M-V": 15.2, "PBE0-D3(BJ)": 27.6, "r²SCAN-D4": 1.5, "ωB97M(2)": -12.2}, "broken-symmetry singlet (a mixture of spins, with ⟨S²⟩ = 1.01 in ωB97M-V)": {"ωB97M-V": 73.2, "PBE0-D3(BJ)": 79.2, "r²SCAN-D4": 36.0, "ωB97M(2)": 42.6}}, "starts_relaxed": {"by the learned potential": 74, "by DFT, until clearly higher": 4}, "in_PBE0-D3(BJ)": {"bonds_to_the_centre": [{"ligand": "Me-amd", "count": 2, "binds": "by 2 of its 2 possible donor atoms", "distances_Å": {"Fe–N": [2.034, 2.037]}, "sum_of_those_bonds'_orders": 0.69, "ligand's_intrinsic_charge_e": -0.6}], "angles_degrees": {"N–Fe–N": [66, 133, 136, 137]}, "centre's_charge_e": {"intrinsic": 1.21, "Bader": 1.31}, "centre's_intrinsic_spin_population": 3.67, "dipole_moment_D": 0.01, "highest_filled_level_eV": -4.98, "orbital_gap_eV": 4.74, "zero_point_energy_kJ_per_mol": 685.6, "entropy_at_298_K_J_per_mol_K": 585, "strongest_harmonic_infrared_bands_[cm⁻¹,km/mol]": [[343, 219], [1432, 281], [1549, 161], [1587, 863], [2982, 488]], "atoms_Å": "Fe 0.000 0.000 0.000; C -1.440 -1.674 2.493; N -0.466 -0.920 1.757; C 0.680 -0.521 2.286; C 1.125 -0.827 3.681; N 1.418 0.191 1.445; C 2.713 0.686 1.815; H -1.816 -1.142 3.377; H -1.065 -2.649 2.827; H -2.297 -1.866 1.848; H 2.072 -1.372 3.660; H 0.393 -1.419 4.225; H 1.305 0.100 4.228; H 3.422 -0.115 2.063; H 2.680 1.369 2.674; H 3.134 1.242 0.978; C -1.591 2.581 -1.381; N -0.901 1.328 -1.255; C -0.696 0.517 -2.282; C -1.112 0.806 -3.689; N -0.073 -0.602 -1.941; C 0.274 -1.596 -2.915; H -1.643 3.053 -0.400; H -2.622 2.469 -1.739; H -1.081 3.286 -2.050; H -1.610 1.768 -3.781; H -0.239 0.798 -4.346; H -1.787 0.025 -4.048; H -0.602 -2.011 -3.432; H 0.775 -2.424 -2.416; H 0.959 -1.219 -3.687"}}, {"species": "Me-amd", "name": "the neutral radical of the N,N'-dimethylacetamidinato ligand", "formula": "C4H9N2", "smiles": "C[N]C(C)=NC", "spin": "doublet", "⟨S²⟩_in_ωB97M-V": 0.786}], "notes_on_the_results": {"doubts": ["The methods disagree on the spin of Fe(Me-amd)3: the doublet is lower in r²SCAN-D4 and ωB97M(2). Every value is for the sextet.", "The methods disagree on the spin of Fe(Me-amd)2: the triplet is lower in ωB97M(2). Every value is for the quintet."]}, "run_times": ["search over shapes, conformers and spins, with the learned potential OrbMol-v2, 3 runs (15 to 46 atoms): 58 to 1,721 s each on 4 vCPUs (AMD EPYC, Intel Xeon).", "PBE0-D3(BJ) relaxations and vibrations, in the DFT code, 2 runs (31 to 46 atoms): 5,118 to 34,672 s each on 16 vCPUs (AMD EPYC, Intel Xeon).", "single points in four functionals, with PBE0's charges and bond orders, in the DFT code, 6 runs (31 to 46 atoms): 584 to 1,896 s each on 16 vCPUs (AMD EPYC, Intel Xeon).", "PBE0-D3(BJ) relaxations and vibrations, in the DFT code (15 atoms): 69 s on 4 vCPUs (AMD EPYC).", "single points in four functionals, with PBE0's charges and bond orders, in the DFT code (15 atoms): 68 s on 4 vCPUs (AMD EPYC).", "PBE0-D3(BJ) single points of the two unrelaxed fragments, in the DFT code (31 atoms): 46 s on 16 vCPUs (Intel Xeon)."]}